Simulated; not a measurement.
{"formula": "MgAlF5·2H2O", "space_group": "Imma", "property": "electronic permittivity and Born charges", "method": {"name": "HSE06 perturbation theory, with the ions held, on the structure from r²SCAN", "program": "dft", "known_error": "In our tests of HSE06 on 19 crystals without moments, the electronic permittivity was typically 2% from the measured one, and at worst 35% too low, but no tested crystal was molecular or hydrogen-bonded."}, "notes": ["The indices and the reflectance, at normal incidence, hold well below the gap and above the vibrations, and the polarisability is by Clausius and Mossotti's relation. A single permittivity is a mean over directions, and the single index and the reflectance follow from the mean electronic permittivity. The principal indices are listed lowest first, and the birefringence is their spread.", "Tensors have x along a and y in the plane of a and b, and a Born tensor is that of the atom at its site's listed position, with a row for each direction of the field. An element's sites are numbered in the structure's order.", "The structure's stability wasn't tested in HSE06.", "The remaining notes are on the crystal's structure and ground state.", "The gap in r²SCAN is typically 20 to 30% too narrow, by our tests."], "values": {"electronic_permittivity": 1.94, "refractive_index": 1.39, "principal_refractive_indices": [1.375, 1.395, 1.409], "birefringence": 0.034, "reflectance_below_the_gap": 0.027, "electronic_polarisability_Å3_per_formula_unit": 6.79, "electronic_permittivity_tensor": [[1.99, 0, 0], [0, 1.89, 0], [0, 0, 1.95]], "born_charges_e": [{"site": "Mg", "mean": 2.07, "tensor": [[2.09, 0, 0], [0, 2.0, 0.02], [0, 0.02, 2.13]]}, {"site": "Al", "mean": 2.92, "tensor": [[2.98, 0, -0.12], [0, 2.99, 0], [0.08, 0, 2.79]]}, {"site": "O", "mean": -0.93, "tensor": [[-1.0, 0, 0], [0, -0.8, 0.07], [0, 0.09, -1.0]]}, {"site": "H", "mean": 0.52, "tensor": [[0.64, 0.06, -0.19], [0.07, 0.42, -0.04], [-0.22, -0.04, 0.51]]}, {"site": "F1", "mean": -1.04, "tensor": [[-1.55, 0, 0], [0, -0.78, 0], [0, 0, -0.78]]}, {"site": "F2", "mean": -1.04, "tensor": [[-1.02, -0.11, 0.06], [-0.12, -1.07, -0.28], [0.01, -0.28, -1.04]]}]}, "structure": {"cell": {"a": 7.101, "b": 10.251, "c": 6.545}, "sites": [["Mg", "4a", 0, 0, 0], ["Al", "4c", 0.25, 0.25, 0.25], ["O", "8h", 0, 0.0722, 0.7062], ["H", "16j", 0.1081, 0.0927, 0.6216], ["F", "4e", 0, 0.25, 0.324], ["F", "16j", 0.2044, 0.1259, 0.0625]], "relaxed_in": "r²SCAN", "starting_structure": "a measured one from the Crystallography Open Database"}, "ground_state": {"method": "r²SCAN", "program": "dft", "energy_above_hull_meV_per_atom": 0, "magnetic_order": "none"}, "run_times": {"this_property": ["HSE06 single point (26 atoms, 16 k-points): 13 s on 16 vCPUs (AMD EPYC).", "HSE06 DFPT permittivity and Born charges with their ground state (26 atoms, 16 k-points, further k-points of its own for the field's response): 46 s on 16 vCPUs (AMD EPYC).", "Together these used 16 vCPU-minutes."]}}